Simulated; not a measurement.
{"formula": "YTiF7", "space_group": "P2_1/c", "property": "electric field gradients and quadrupole couplings", "method": {"name": "r²SCAN", "program": "dft", "known_error": "In our tests on 74 crystals, 83 quadrupole couplings of various elements lay typically 10% from the measured ones, and within 25% four times in five, though small ones can be far off."}, "notes": ["The gradients are for atoms at rest. Vzz is the tensor's principal value of largest size. A coupling is the size of eQVzz/h, for the isotope's tabulated quadrupole moment Q (Stone, IAEA, INDC(NDS)-0833, 2021). A site's number counts its element's sites in the structure's order.", "The remaining notes are on the crystal's structure and ground state.", "The gap of a halide in r²SCAN is typically 25 to 35% too narrow, by our tests."], "values": {"sites": {"Y": {"Vzz_1e21_V_per_m2": -4.99, "asymmetry": 0.34}, "Ti": {"Vzz_1e21_V_per_m2": -0.84, "asymmetry": 0.22, "Vzz_axis": "towards a neighbouring F", "isotope": "49Ti", "quadrupole_coupling_size_MHz": 5.02, "highest_NQR_line_MHz": 1.07}, "F1": {"Vzz_1e21_V_per_m2": 5.09, "asymmetry": 0.6}, "F2": {"Vzz_1e21_V_per_m2": 6.7, "asymmetry": 0.16}, "F3": {"Vzz_1e21_V_per_m2": 7.51, "asymmetry": 0.05}, "F4": {"Vzz_1e21_V_per_m2": 7.21, "asymmetry": 0.08}, "F5": {"Vzz_1e21_V_per_m2": 7.09, "asymmetry": 0.2}, "F6": {"Vzz_1e21_V_per_m2": 7.06, "asymmetry": 0.14}, "F7": {"Vzz_1e21_V_per_m2": 7.51, "asymmetry": 0.06}}}, "structure": {"cell": {"a": 8.75, "b": 5.441, "c": 11.759, "beta": 117.89}, "sites": [["Y", "4e", 0.1874, 0.2405, 0.2648], ["Ti", "4e", 0.2744, 0.7436, 0.0437], ["F", "4e", 0.0335, 0.5961, 0.7282], ["F", "4e", 0.0346, 0.7386, 0.9486], ["F", "4e", 0.2576, 0.5466, 0.1696], ["F", "4e", 0.2702, 0.0179, 0.1374], ["F", "4e", 0.2807, 0.0441, 0.4568], ["F", "4e", 0.2902, 0.5553, 0.4218], ["F", "4e", 0.4847, 0.2291, 0.3622]], "relaxed_in": "r²SCAN", "starting_structure": "a guess, made by putting other elements into another crystal's structure, and relaxing or resizing it with learned potentials"}, "ground_state": {"method": "r²SCAN", "program": "dft", "energy_above_hull_meV_per_atom": 0, "magnetic_order": "none"}, "run_times": {"this_property": ["r²SCAN single point with electric field gradients (36 atoms, 96 k-points): 18 s on 16 vCPUs (AMD EPYC)."]}}